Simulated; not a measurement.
{"formula": "YMg2CBi", "space_group": "P4/mmm", "property": "relaxed structure and formation energy", "method": {"name": "r²SCAN", "program": "our DFT code", "known_error": "On compounds other than oxides and halides in our tests, it missed measured formation enthalpies by 0.06 eV per atom and volumes by 1.6% on average. Its competing phases and elements may have used any of our builds. Put on one zero, their energies agreed within 0.13 meV per atom in nine of ten, but about one magnetic run in fifty ended in another state."}, "notes": ["A learned potential took the relaxation's first steps, and DFT finished it. No distortion of lower symmetry was looked for, except any that an order of spins or orbitals brings, so the crystal may be unstable against one.", "The values with spin–orbit coupling rest on a further run, with no atom moved. All the others leave it out. In our tests on six compounds, our DFT code and VASP differed by 0.01 eV per atom on average in the coupling's effect on the formation energy.", "The hull is built from a list of measured and predicted phases of these elements, in the same method. Most of those were relaxed by a learned potential and then loosely by DFT, which in a few left the potential's cell as it was.", "In our tests the cohesive energies of 22 transition metals missed by 0.4 eV per atom on average, and a compound carries its elements' errors in proportion.", "Without spin–orbit coupling, which lowers free atoms of Tl, Pb, Bi and Po, the cohesive energy is too high.", "The states at the Fermi level are averaged over about 0.1 eV.", "Our list of phases has no other structure of this formula, so none was compared."], "structure": {"cell": {"a": 4.497, "c": 4.989}, "sites": [["Y", "1a", 0, 0, 0], ["Mg", "2e", 0, 0.5, 0.5], ["C", "1b", 0, 0, 0.5], ["Bi", "1c", 0.5, 0.5, 0]], "relaxed_in": "r²SCAN", "before_relaxation": {"source": "a calculated one from the Alexandria database", "space_group": "P4/mmm", "cell": {"a": 4.532, "c": 4.99}, "sites": [["Y", "1a", 0, 0, 0], ["Mg", "2e", 0, 0.5, 0.5], ["C", "1b", 0, 0, 0.5], ["Bi", "1c", 0.5, 0.5, 0]]}}, "values": {"formation_energy_eV_per_atom": -0.421, "energy_above_hull_meV_per_atom": 30, "cohesive_energy_eV_per_atom": 3.91, "band_gap_eV": 0.0, "states_at_fermi_level_per_eV_per_atom": 0.09, "unenhanced_sommerfeld_coefficient_mJ_per_K2_per_mol_of_atoms": 0.22, "density_g_per_cm3": 5.9, "volume_Å3_per_atom": 20.17, "magnetic_order": "none", "formation_energy_with_spin_orbit_eV_per_atom": -0.408, "band_gap_with_spin_orbit_eV": 0.0, "states_at_fermi_level_with_spin_orbit_per_eV_per_atom": 0.09, "dimensions_of_bonding": 3, "is_polar": false, "nearest_neighbours_Å": {"Mg–C": 2.25, "Y–C": 2.49, "Y–Bi": 3.18}, "neighbours": {"Y": "2 C at 2.49 Å (180° apart), 4 Bi at 3.18 Å and 8 Mg at 3.36 Å", "Mg": "2 C at 2.25 Å (180° apart), 4 Mg at 3.18 Å, 4 Y at 3.36 Å and 4 Bi at 3.36 Å", "C": "4 Mg at 2.25 Å and 2 Y at 2.49 Å [CMg₄Y₂ octahedron]", "Bi": "4 Y at 3.18 Å and 8 Mg at 3.36 Å [cuboctahedron]"}, "lowest_mixture_of_other_formulas": [{"formula": "YBi", "space_group": "Fm-3m", "share_of_atoms": 0.4, "formation_energy_eV_per_atom": -1.128, "structure_is_from": "the Materials Project"}, {"formula": "Mg", "share_of_atoms": 0.4}, {"formula": "C", "share_of_atoms": 0.2}], "energy_above_that_mixture_meV_per_atom": 30}, "notes_on_the_results": {"notes": ["The formation energy is relative to hcp Y (ferromagnetic in r²SCAN, unlike the real metal; the moments lower that metal by about 40 meV per Y atom), hcp Mg, graphite and rhombohedral Bi.", "No moments survive from a start with parallel spins.", "Its electrons could fill whole bands, but these overlap the next by at least 0.97 eV."]}, "run_times": {"relaxation_and_ground_state": ["The learned potential PET-MAD, first guess at the structure, which DFT may not use (5 atoms): 14 s on 4 vCPUs (AMD EPYC).", "Our DFT code, r²SCAN single point, 4 runs (5 atoms): from 5 s (320 k-points, light settings) to 7 s (864 k-points) on 4 vCPUs (AMD EPYC), summing to 25 s.", "Our DFT code, r²SCAN relaxation (5 atoms, 360 k-points, 5 steps): 9 s on 4 vCPUs (AMD EPYC).", "Our DFT code, r²SCAN single point with band energies (5 atoms, 432 k-points, bands at 209 k-points): 13 s on 4 vCPUs (AMD EPYC).", "Our DFT code, r²SCAN single point with density of states (5 atoms, 216 k-points, 1,728-point k-mesh for the density of states): 9 s on 4 vCPUs (AMD EPYC).", "Our DFT code, r²SCAN+SOC single point with density of states (5 atoms, 216 k-points, 1,728-point k-mesh for the density of states): 10 s on 16 vCPUs (AMD EPYC).", "Together these used 7.3 vCPU-minutes."]}}